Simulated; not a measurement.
{"formula": "Sr5P3", "space_group": "C2/m", "property": "Bader charges", "method": {"name": "r²SCAN+rVV10, with Bader's analysis of the density", "program": "our DFT code", "known_error": "In our tests on over 100 crystals, our DFT code's and VASP's mean charges of an element differed by 0.01 e in the median, and by about 0.3 e at most, in perchlorates, where our DFT code's match a calculation with all the electrons."}, "notes": ["Sites are numbered by element in the order of the structure's list, and are given only where an element's atoms differ by 0.05 e or more.", "A Bader charge is not an oxidation state: in a salt it's usually smaller, and in an alloy it also counts how the atoms share the space.", "Our own script averages the atoms' charges, and gives any maximum of the density on a bond between two like atoms of a non-metal or metalloid to those atoms.", "Electrons between the atoms, as in an electride, count as an atom's unless the density has a maximum there."], "caution": "The crystal's structure or ground state is in some doubt; see the notes after the results.", "values": {"mean_charges_e": {"Sr": 1.26, "P": -2.1}, "charges_of_unlike_sites_e": {"Sr1": 1.26, "Sr2": 1.36, "Sr3": 1.17, "P1": -2.03, "P2": -2.15, "P3": -2.13}, "mean_basin_volumes_Å3": {"Sr": 23.2, "P": 42.6}}, "structure": {"cell": {"a": 7.414, "b": 16.274, "c": 8.369, "beta": 104.78}, "sites": [["Sr", "4i", 0.2246, 0, 0.4789], ["Sr", "8j", 0.1929, 0.3083, 0.7109], ["Sr", "8j", 0.241, 0.1088, 0.8893], ["P", "4g", 0, 0.2453, 0], ["P", "4h", 0, 0.161, 0.5], ["P", "4i", 0.4408, 0, 0.2203]], "relaxed_in": "r²SCAN+rVV10", "starting_structure": "a calculated one from the Alexandria database"}, "ground_state": {"method": "r²SCAN+rVV10", "program": "our DFT code", "energy_above_hull_meV_per_atom": 94, "magnetic_order": "ferromagnetic", "kind_of_order_is_decided_in_this_method": false}, "notes_on_the_results": {"notes": ["The remaining notes are on the crystal's structure and ground state.", "The crystal lies 94 meV per atom above another structure of this formula, one built by analogy with a form of Sr₅As₃, in space group P6_3/mcm.", "The magnetic order is undecided, since a rougher run with opposed spins, which are slight within the atomic spheres, ended near or below parallel spins and wasn't followed up. DFT often gives a metal weak moments that the real one lacks, so this one's may not be real."]}, "run_times": {"this_property": ["Our DFT code, r²SCAN+rVV10 single point with Bader charges (16 atoms, 200 k-points, spin-polarised): 3.1 min on 16 vCPUs (Intel Xeon)."]}}